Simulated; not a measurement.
{"formula": "CaGe3Se4", "space_group": "Pm", "property": "band gap under pressure", "method": {"name": "r²SCAN+rVV10, from cells of slightly less and more volume with the shape and atoms relaxed, at 0 K", "program": "dft", "known_error": "In our tests of r²SCAN on nine mostly stiff crystals without moments, the gap's dE/d ln V was on average 1.0 eV from the measured one and its dE/dP 7 meV per GPa, though a soft crystal's error per GPa can be many times that."}, "caution": "Some of these results are doubtful; see the notes after them.", "values": {"gap_slope_with_pressure_meV_per_GPa": null, "gap_slope_with_log_volume_eV": null, "least_direct_gap_slope_with_log_volume_eV": null, "hydrostatic_bulk_modulus_GPa": 37.1}, "structure": {"cell": {"a": 4.184, "b": 3.975, "c": 11.604, "beta": 90.75}, "sites": [["Ca", "1a", 0, 0, 0], ["Ge", "1a", -0.0306, 0, 0.4973], ["Ge", "1b", 0.5233, 0.5, 0.762], ["Ge", "1b", 0.4927, 0.5, 0.2655], ["Se", "1a", 0.0788, 0, 0.2574], ["Se", "1a", 0.9308, 0, 0.746], ["Se", "1b", 0.5024, 0.5, 0.9868], ["Se", "1b", 0.5601, 0.5, 0.4865]], "relaxed_in": "r²SCAN+rVV10", "starting_structure": "a calculated one from the Open Quantum Materials Database"}, "ground_state": {"method": "r²SCAN+rVV10", "program": "dft", "energy_above_hull_meV_per_atom": 65, "band_gap_eV": 0.72, "magnetic_order": "none"}, "notes_on_the_results": {"notes": ["With 2% less and more volume (steps of 0.02 in ln V), and the shape and atoms relaxed, the pressure changes by +0.77 and −0.72 GPa, which is a bulk modulus of 37.1 GPa. Each 1% of volume changes a by 0.57%, b by 0.13% and c by 0.31%, and the angles too.", "The r²SCAN+rVV10 gap changes by −86 meV when squeezed and by +56 meV when stretched. Those make no single slope. The squeezed side alone gives a dE/d ln V of 4.32 eV and the stretched side 2.81, and neither counts as a result.", "The least direct gap changes by −89 meV when squeezed and by +74 meV when stretched. Those make no single slope. The squeezed side alone gives a dE/d ln V of 4.46 eV and the stretched side 3.71, and neither counts as a result.", "The remaining notes are on the crystal's structure and ground state.", "The crystal's relaxation moved far from the starting structure.", "At its size, the gap in r²SCAN+rVV10 is typically 20 to 40% too narrow, by our tests, and can be under half the real one."]}, "run_times": {"this_property": ["r²SCAN+rVV10 relaxation in a fixed cell, 9 runs (8 atoms, 196 k-points): from 10 s (1 step) to 47 s (6 steps) on 16 vCPUs, summing to 3.8 min.", "r²SCAN+rVV10 single point with band energies (8 atoms, 120 k-points, bands at 59 k-points): 10 s on 16 vCPUs (AMD EPYC).", "r²SCAN+rVV10 single point with band energies, 2 runs (8 atoms, 50 k-points, bands at 59 k-points): 20 to 21 s each on 4 vCPUs (AMD EPYC).", "Together these used 66 vCPU-minutes."]}}